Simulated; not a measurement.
{"formula": "VFe5Pt6", "space_group": "Cmmm", "property": "orbital make-up of the electronic states", "method": {"name": "r²SCAN, with Löwdin's projections of the states", "program": "our DFT code", "known_error": "In our tests on 61 crystals, our DFT code and VASP agreed within 0.05 eV on a centre and 1 point on a share nine times in ten, but another choice of orbitals often changes a share by 10 to 60% of itself, and typically moves a centre by 0.1 eV, or by 0.3 for an early metal's d and 0.7 for a metal's p."}, "notes": ["Our DFT code projects the states on free atoms' orbitals, made orthogonal by Löwdin's method, and our own script averages over energy, so counts and shares are approximate.", "A shell's centre is the mean energy of the middle 80% of its filled states, over all its element's atoms, and its marks are the means around their 10% and 90% points. Its count includes its share of the bonds, so a formally empty shell has one too.", "Energies are from the Fermi level, and states are counted down to −12 eV, or −17 for V 3d. A shell may have gaps between its marks, so its centre is a mean and needn't be a level. Weight in a distant band can pull a mark far out, and the centre too.", "Densities of states are of both spins, and are converged to about 5%, except beside narrow peaks and in dips. Those at the Fermi level are averaged over about 0.1 eV, so beside a steep edge they take in its tail.", "The rest of the states lies in shells that aren't named, such as most elements' outer s, or in no orbital, as between the atoms. Most metals' empty p shells aren't projected on, so their neighbours' counts and shares take in part of that weight.", "These states are calculated without spin–orbit coupling, which would split Pt 5d.", "The remaining notes are on the crystal's structure and ground state.", "r²SCAN can give a metal moments that are too large, or that the real one lacks, and can choose the wrong order."], "values": {"filled_shells": {"V 3d": {"electrons_per_atom": 3.8, "centre_eV": -2.34, "lower_mark_eV": -5.6, "upper_mark_eV": -0.5}, "Fe 3d": {"electrons_per_atom": 6.5, "centre_eV": -3.36, "lower_mark_eV": -5.6, "upper_mark_eV": -0.9}, "Pt 5d": {"electrons_per_atom": 9.0, "centre_eV": -3.98, "lower_mark_eV": -6.2, "upper_mark_eV": -1.6}}, "states_at_the_fermi_level_per_eV_per_atom": 0.52, "mean_states_per_eV_per_atom_in_ranges_from_the_fermi_level": {"−1.5 to 0 eV": 0.8, "−0.3 to 0 eV": 0.54, "0 to 0.3 eV": 0.53, "0 to 1.5 eV": 0.9}, "shares_at_the_fermi_level_percent": {"Fe 3d": 52, "Pt 5d": 19, "V 3d": 11, "the rest": 18}, "states_at_the_fermi_level_per_eV_per_atom_of_its_element": {"V 3d": 0.66, "Fe 3d": 0.65, "Pt 5d": 0.2}}, "structure": {"cell": {"a": 3.836, "b": 11.591, "c": 7.537}, "sites": [["V", "2a", 0, 0, 0], ["Fe", "2d", 0, 0, 0.5], ["Fe", "4i", 0, 0.3347, 0], ["Fe", "4j", 0, 0.334, 0.5], ["Pt", "4l", 0, 0.5, 0.2477], ["Pt", "8n", 0, 0.1667, 0.2489]], "relaxed_in": "r²SCAN", "starting_structure": "a calculated one from the Alexandria database"}, "ground_state": {"method": "r²SCAN", "program": "our DFT code", "energy_above_hull_meV_per_atom": 0, "magnetic_order": "ferrimagnetic"}, "notes_on_the_results": {"notes": ["Within 1.5 eV of the Fermi level the density of states, per eV and atom and averaged over about 0.1 eV, is highest (1.27) at +1.15 eV. Within 1.5 eV of the Fermi level it is lowest (0.49) at +0.40 eV."]}, "run_times": {"this_property": ["Our DFT code, r²SCAN single point with density of states (12 atoms, 500 k-points, 2,916-point k-mesh for the density of states, spin-polarised): 2.2 min on 16 vCPUs (AMD EPYC)."]}}